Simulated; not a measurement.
{"formula": "LiYF4", "space_group": "I4_1/a", "property": "the elastic constants, and the bulk, shear and Young's moduli", "method": {"name": "small strains, starting from the crystal as relaxed in vdW-DF2", "program": "VASP 6.6.1", "run_in": "vdW-DF2", "as_run": ["VASP strained the relaxed crystal, in vdW-DF2."], "in_general": "The cell is strained slightly along each independent direction, its atoms are relaxed, and the elastic constants are read from the stresses, in the ground state's own method and magnetic order. The moduli are Hill's means for a dense polycrystal at 0 K. They say how a perfect crystal gives at first, and nothing of when it yields or breaks. Our DFT code, VASP or ABINIT gives the forces and stresses, and our own scripts fit the constants to them. Outside our DFT code they also relax the atoms, and they correct VASP's stress for its cutoff."}, "notes": ["VASP strained the relaxed crystal, in vdW-DF2."], "structure": {"origin_choice": 2, "cell": {"a": 5.25, "c": 10.959}, "sites": [["Li", "4a", 0, 0.25, 0.125], ["Y", "4b", 0, 0.25, 0.625], ["F", "16f", 0.1627, 0.0299, 0.7947]], "relaxed_in": "vdW-DF2", "starting_structure": "a measured one from the Crystallography Open Database"}, "values": {"bulk_modulus_in_GPa": 79, "shear_modulus_in_GPa": 34, "Young's_modulus_in_GPa": 89}, "notes_on_the_results": {"notes": ["Elastic constants in GPa (atoms relaxed under strains of about 1%, x along a and y in the plane of a and b): C₁₁ = 118, C₁₂ = 50.0, C₁₃ = 58.0, C₃₃ = 151, C₄₄ = 37.8, C₆₆ = 26.5, C₁₆ = 10.6.", "A polycrystal, by Hill's mean: bulk modulus 79.1 GPa, shear modulus 33.7 GPa, Young's modulus 88.6 GPa, Poisson's ratio 0.31."]}, "run_times": {"this_calculation": ["The learned potential PET-OMat, finite-difference Hessian to precondition DFT's relaxation, 5 runs (12 atoms): 10 to 12 s each on 4 vCPUs (AMD EPYC), summing to 56 s.", "VASP, vdW-DF2 relaxation in a fixed cell for the elastic constants, 5 runs (12 atoms, 128 k-points): from 87 s (3 steps) to 11 min (5 steps) on 16 vCPUs, summing to 31 min.", "Together these used 8.4 vCPU-hours."]}}